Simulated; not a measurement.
{"step": "CH2C(O)CHCO* + O* → CHC(O)CHCO* + OH*", "face": "Ru(10-11)", "about": "Part of a network of reactions for the thermal atomic layer deposition of Ru on itself. The slab was cut from the crystal at rev-vdW-DF2's lattice (a = 2.711, c = 4.276 Å), and is 6.5 Å thick, with its lowest 50% of atoms held. In rev-vdW-DF2 its surface energy is 10% above that of the lowest face that was tried, (0001). In rev-vdW-DF2's tests of this slab with Cl, CO and an adatom, a finer k-mesh than the energies' moved an energy of adsorption by up to 0.02 eV (1.0%), a wider cell (where the site was the same) by 0.008 eV (0.4%), and more held layers by 0.09 eV (4.8%), where the percentages are of those energies' mean size.", "method": "Plane-wave PAW DFT in our DFT code. rev-vdW-DF2 made the structures and vibrations, from starts that learned potentials proposed, and r²SCAN+rVV10, optB88-vdW and RPBE are single points on those structures. optB88-vdW is close kin to rev-vdW-DF2, so their agreement shows little, and RPBE has no dispersion, so it binds large fragments too weakly. A star marks what is adsorbed. Each fragment is alone in its cell on a clean face, where a film that grows is crowded and rough. Energies are electronic, with no zero-point energy unless they say so. The slab is Ru56, with its lowest 28 atoms held, in a cell of 0.93 nm² by 22.5 Å, with a dipole correction. Its k-mesh is 2×2 shifted for structures and 3×3 for energies, which are extrapolated from a Gaussian smearing of 0.2 eV. Each energy had a search for lower electronic states. rev-vdW-DF2's also tested for a magnet, and the other methods have spin only where it found one. Wavenumbers are with the slab held still, so by the reduced mass the stretch of a bond to one of its atoms is too low, by up to about half where that atom is much the lighter. Reactants and products are each at their lowest found, and apart, from runs that aren't among those timed here. Atoms count as bonded within 1.22 times the sum of their covalent radii plus 0.1 Å, and hollows of different stacking aren't told apart.", "search": "The learned potential PET-MAD began 18 scans and 40 guesses with the bonds half made, and refined the lowest, which it also tried at 24 other places. Another learned potential climbed from 32 copies of the lowest tops. DFT tried 3 of the lowest paths, and a lower one may exist. Moves between sites and conformers are taken to be faster than the step. One calculator jumped between all these structures, which is the likely cause of any warning on its trajectory's energy.", "known_errors": ["Against 15 barriers of small molecules on Ru, Rh, Ir and NiAl, derived from measurements (three are those of functionals that match molecular beams, one of them RPBE), the mean absolute error was 0.41 eV (46% of the mean size) in rev-vdW-DF2, 0.50 (55%) in r²SCAN+rVV10, 0.35 (39%) in optB88-vdW and 0.16 (18%) in RPBE. On average rev-vdW-DF2 put the 7 from the gas 0.56 eV (77%) too low, the 5 splittings on the surface 0.29 eV (31%) too low and the 3 recombinations 0.28 eV (22%) too high. In rev-vdW-DF2, 29 differences between them of over 0.2 eV (0.87 on average) were 58% off, and 86% had the right sign. So rev-vdW-DF2 missed our pass mark (0.2 eV and 25%, with differences under 50% off and 85% right in sign). RPBE met it. Trends between faces are barely tested. No measured case had a halogen, a precursor or a large ligand, or was on Mo or a silicide.", "A random 162 steps were searched again on PET-MAD alone, about three times as hard and from another seed. In rev-vdW-DF2 its top was over 0.1 eV lower (about 14% of a typical barrier) in 24, and that much higher in 11. Only 10 of the lower ones were converged saddles that lead to the products, and those were at most 0.5 eV lower.", "As a test of the program alone, VASP made r²SCAN+rVV10 single points on the same structures for 1099 steps of smaller fragments without spin. Its barriers differed from our DFT code's by a mean 0.004 eV (0.6% of their mean size), and by at most 0.03."], "outcome": "The top is a saddle that was converged on DFT's forces, with a negative curvature along its mode. DFT relaxations from its two sides gave the structures before and after it. Those could stop at 0.05 eV/Å, so either may be a shelf and no true minimum.", "top_above_the_reactants_eV": {"rev-vdW-DF2": 1.71, "r²SCAN+rVV10": 1.81, "optB88-vdW": 1.74, "RPBE": 1.78, "range": "0.10 eV, 6% of their mean size (0.10 eV without RPBE)"}, "reaction_energy_eV": {"rev-vdW-DF2": 0.73, "r²SCAN+rVV10": 0.71, "optB88-vdW": 0.8, "RPBE": 0.76, "range": "0.09 eV, 12% of their mean size (0.09 eV without RPBE)", "signs": "agree"}, "rates": {"about": "By transition-state theory, at kT/h over the highest in free energy of the top and the two sides, with no tunnelling, diffusion or count of equivalent paths. Where two fragments meet, a constant is per site, and is to be multiplied by both coverages. The adsorbate's atoms vibrate harmonically on a rigid slab, with imaginary modes and those under 50 cm⁻¹ raised to that, which understates the entropy of what is loosely bound.", "°C": [200, 300, 400], "forward": {"rev-vdW-DF2_zero_point_change_to_the_top_eV": -0.17, "rev-vdW-DF2_prefactor_over_the_top_at_300_°C_per_s": "6.6e+12", "log10_rate_constant_per_s": {"rev-vdW-DF2": [-3.7, -0.7, 1.3], "r²SCAN+rVV10": [-4.7, -1.6, 0.6], "optB88-vdW": [-3.9, -1.0, 1.1], "RPBE": [-4.4, -1.4, 0.8], "range": [1.0, 0.9, 0.7], "range_without_RPBE": [1.0, 0.9, 0.7]}}, "backward": {"rev-vdW-DF2_zero_point_change_to_the_top_eV": -0.11, "rev-vdW-DF2_prefactor_over_the_top_at_300_°C_per_s": "2.6e+12", "log10_rate_constant_per_s": {"rev-vdW-DF2": [3.1, 4.7, 5.8], "r²SCAN+rVV10": [1.8, 3.6, 4.9], "optB88-vdW": [3.5, 5.1, 6.2], "RPBE": [2.7, 4.4, 5.6], "range": [1.7, 1.5, 1.3], "range_without_RPBE": [1.7, 1.5, 1.3]}}}, "in_rev-vdW-DF2": {"apart": {"CH2C(O)CHCO*": "C to 1 Ru (×3); O to 2 Ru (×2); C to 2 Ru", "O*": "O to 3 Ru", "CHC(O)CHCO*": "C to 2 Ru (×3); O to 1 Ru; C to 1 Ru; O to 2 Ru", "OH*": "O to 3 Ru"}, "along_the_path": {"before": {"eV_against_the_top_on_the_structures_mesh": -1.11, "parting_C1–H2_Å": 1.09, "forming_H2–O10_Å": 2.34, "bonded": "C to 1 Ru (×3); O to 2 Ru (×3); C to 2 Ru"}, "top": {"eV_against_the_top_on_the_structures_mesh": 0.0, "parting_C1–H2_Å": 1.53, "forming_H2–O10_Å": 1.16, "bonded": "C to 1 Ru (×3); O to 2 Ru (×3); C to 2 Ru"}, "after": {"eV_against_the_top_on_the_structures_mesh": -0.68, "parting_C1–H2_Å": 2.89, "forming_H2–O10_Å": 0.98, "bonded": "C to 2 Ru (×3); O to 2 Ru (×3); C to 1 Ru"}}, "at_the_top": {"bonds_to_the_slab_Å": {"C1–Ru(s)": [2.08], "C4–Ru(s)": [2.51], "O5–Ru(s)": [2.04, 2.13], "C6–Ru(s)": [2.21], "C8–Ru(s)": [2.05, 2.16], "O9–Ru(s)": [2.15, 2.17], "O10–Ru(s)": [2.02, 2.02]}, "own_bonds_Å": {"C1–C4": 1.43, "C4–O5": 1.38, "C4–C6": 1.46, "C6–C8": 1.44, "C8–O9": 1.34, "H2–O10": 1.16}, "bader_charge_e": -2.01, "bader_charges_e": {"C1": -0.33, "C4": 0.45, "O5": -0.99, "C6": -0.1, "C8": 0.35, "O9": -1.02, "O10": -0.94}, "work_function_eV": {"clean": 5.2, "with_it": 4.98}, "d_band_centre_of_the_bonded_atoms_when_clean_eV": -1.38, "largest_move_of_a_slab_atom_Å": 0.16, "wavenumbers_cm-1": "1212i 167 207 268 289 311 354 359 371 406 454 482 494 539 567 581 649 694 791 845 979 1034 1112 1149 1170 1253 1282 1333 2977 3066", "structure_Å": "C1 0.00 0.00 1.81; H2 -0.71 1.35 1.72; H3 0.91 0.03 2.42; C4 -0.73 -1.22 1.76; O5 -2.08 -1.16 1.53; C6 -0.27 -2.60 1.94; H7 0.55 -2.86 2.62; C8 -1.12 -3.57 1.31; O9 -1.07 -4.90 1.49; O10 -1.04 2.42 1.41; Ru(s) 0.06 0.04 -0.26; Ru(s) -2.65 0.08 0.01; Ru(s) -2.59 -2.71 0.15; Ru(s) 0.09 -2.68 -0.24; Ru(s) 0.14 -5.39 -0.24; Ru(s) -2.60 -5.42 0.07; Ru(s) 0.11 2.79 -0.22; Ru(s) -2.54 2.75 0.11"}}, "run_times": ["a search for a fragment's poses with the learned potential PET-MAD (65 atoms): 398 s on 16 vCPUs (Intel Xeon).", "a search for a step's saddles with the learned potential PET-MAD (66 atoms): 1,579 s on 16 vCPUs (Intel Xeon).", "rev-vdW-DF2 search for a saddle and its ends in our DFT code, with the learned potential PET-MAD choosing the steps (66 atoms): 718 s on 16 vCPUs (Intel Xeon).", "rev-vdW-DF2 relaxation of a slab in our DFT code (56 atoms): 27 s on 16 vCPUs (AMD EPYC).", "rev-vdW-DF2 single point on a slab in our DFT code, with a search for lower electronic states, 3 runs (56 to 66 atoms): 19 to 218 s each on 16 vCPUs (AMD EPYC).", "r²SCAN+rVV10 single point on a slab in our DFT code, with a search for lower electronic states, 2 runs (56 to 66 atoms): 98 to 134 s each on 16 vCPUs (AMD EPYC).", "optB88-vdW single point on a slab in our DFT code, with a search for lower electronic states, 2 runs (56 to 66 atoms): 43 to 45 s each on 16 vCPUs (AMD EPYC, Intel Xeon).", "RPBE single point on a slab in our DFT code, with a search for lower electronic states, 2 runs (56 to 66 atoms): 43 to 65 s each on 16 vCPUs (AMD EPYC, Intel Xeon).", "searches for saddles and their ends with a learned potential, and not DFT (66 atoms): 17 s on one shared H100.", "rev-vdW-DF2 force constants of an adsorbate by finite differences in our DFT code, 2 runs (66 atoms): 368 to 465 s each on 16 vCPUs (Intel Xeon)."]}